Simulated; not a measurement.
{"material": "amorphous Hf₆₈Al₃₂ oxynitride with 15% N", "family": "amorphous high-κ oxides", "design": {"base": "Hf", "second": "Al", "second_percent": 32, "third": null, "third_percent": 0, "fourth": null, "fourth_percent": 0, "nitrogen": 15}, "nominal_atomic_percent": {"Al": 11.8, "Hf": 25.08, "N": 9.47, "O": 53.65}, "method": "One cell of this glass, which learned potentials quenched from the melt and DFT then relaxed. One cell's values scatter about the glass's. Springs kept the hot anions from pairing. So fast a quench leaves more disorder than a real glass has, and the composition may really crystallise or unmix. VASP then calculated the cells in r²SCAN+rVV10 at one k-point, without spin. A cell counts as relaxed if no force is over 0.15 eV/Å. A learned potential proposes how the ions follow a strain or a field, and directions in which it slides are pinned. That can leave one cell's modulus a fifth too high. The moduli are Voigt's averages, an upper bound. Neighbours are counted within 1.32 times the cation's usual distance to its three nearest anions, and their means are over the cations. The mean bond length averages each kind of bond's median. The formation energy is from the elements' crystals and molecules, whose runs had their own cutoff and k-meshes, with no correction. The electrons' responses are plain r²SCAN's. The spectrum is of independent electrons on a finer mesh, with the empty bands raised by HSE06's shift. Tauc's line is fitted where α is 30,000 to 200,000 per cm, and no gap is given where it ends well below the cells' lowest transitions. The index is at 633 nm, from ε∞ in a finite field, with that spectrum's dispersion.", "check_against_measurements": {"summary": "Against measurements on dense films and bulk glasses of oxides and oxynitrides, this method's mean error, and its root-mean-square error in a change, were: density 1% low and 5% (45 cases); Young's modulus 18% low and 21% (29 cases); index 1% high and 3% (34 cases); dielectric constant κ 3% low and 37% (76 cases); Tauc gap 13% low and 23% (31 cases, and 1 with no value). Over amorphous materials of all sorts, they were 1% high and 2% for 50 bond lengths, and 1% high and 13% for 53 coordination numbers. No formation energy or thermal conductivity was compared.", "properties": {"density": {"bar": "met", "least_change_taken_as_resolved": "12%"}, "Young's modulus": {"bar": "missed, with an error in a change of 21% (23% among films), against a bar of 11% and 64% for predicting no change", "least_change_taken_as_resolved": "26%"}, "refractive index": {"bar": "missed, with an error in a change of 4.1% among films, against a bar of 3.5% and 19% for predicting no change", "least_change_taken_as_resolved": "7%"}, "dielectric constant κ": {"bar": "missed, with an error in a change of 37% (45% among films), against a bar of 15% and 90% for predicting no change", "least_change_taken_as_resolved": "57%"}, "Tauc gap": {"bar": "missed, with an error in a change of 23%, against a bar of 9% and 39% for predicting no change", "least_change_taken_as_resolved": "26%"}, "mean bond length": {"bar": "missed, with an error in a change of 2.7% among films, against a bar of 2% and 22% for predicting no change", "least_change_taken_as_resolved": "4%"}, "mean coordination number": {"bar": "missed, with an error in a change of 13% (15% among films), against a bar of 10% and 69% for predicting no change", "least_change_taken_as_resolved": "17%"}}}, "atoms_in_the_cell": {"Al": 12, "Hf": 26, "N": 10, "O": 55}, "density_g_per_cm3": 7.753, "youngs_modulus_gpa": 117.605, "mean_coordination": 5.395, "mean_bond_length_angstrom": 2.025, "formation_energy_ev_per_atom": -3.222, "static_dielectric_constant": 18.204, "refractive_index": 2.063, "tauc_gap_ev": 4.127, "bulk_modulus_gpa": 109.403, "shear_modulus_gpa": 44.519, "electronic_dielectric_constant": 4.107, "hse06_gap_between_levels_at_gamma_ev": 4.228, "failures": [], "structure_from_the_learned_potential": {"cubic_cell_side_angstrom": 10.883, "positions_angstrom": {"Al": [[9.342, 0.671, 6.034], [2.762, 7.211, 2.159], [4.987, 9.573, 9.135], [8.815, 10.324, 3.017], [6.459, 2.926, 10.115], [7.905, 1.855, 1.783], [3.327, 7.066, 9.959], [5.969, 1.627, 7.631], [7.516, 4.747, 3.464], [5.344, 10.121, 6.572], [7.926, 9.239, 5.573], [0.604, 10.164, 4.147]], "Hf": [[2.244, 10.377, 10.673], [5.845, 6.671, 7.747], [3.169, 2.613, 8.455], [4.577, 5.311, 4.262], [0.847, 7.013, 7.722], [0.799, 4.488, 10.0], [6.307, 8.095, 3.199], [3.367, 8.105, 5.44], [7.689, 8.62, 10.865], [9.271, 1.804, 9.149], [5.467, 2.019, 4.491], [2.196, 2.288, 4.543], [9.629, 9.495, 8.25], [9.787, 7.405, 2.808], [0.012, 3.667, 6.857], [8.8, 5.716, 8.836], [5.677, 5.8, 0.224], [0.907, 4.997, 3.016], [5.741, 0.074, 1.294], [3.619, 2.808, 0.937], [0.206, 1.918, 1.736], [0.244, 7.548, 10.883], [1.414, 0.02, 7.355], [8.987, 4.362, 0.812], [9.03, 6.358, 5.636], [3.167, 10.418, 2.825]], "N": [[4.733, 6.101, 9.287], [0.125, 3.955, 1.338], [3.768, 0.689, 1.133], [8.207, 7.931, 4.12], [10.037, 3.669, 8.98], [7.322, 4.557, 10.354], [10.322, 5.629, 7.115], [1.613, 6.457, 9.584], [0.884, 6.843, 1.878], [10.619, 0.517, 8.302]], "O": [[2.814, 5.546, 3.175], [2.347, 3.291, 10.405], [6.121, 9.129, 5.274], [6.121, 3.865, 4.298], [4.712, 2.687, 9.922], [0.727, 8.986, 7.399], [7.27, 2.157, 8.684], [5.255, 0.141, 8.21], [7.346, 7.161, 9.497], [0.116, 0.072, 5.607], [2.076, 9.214, 4.245], [0.729, 3.693, 4.791], [4.728, 2.801, 7.284], [6.449, 7.425, 1.22], [2.478, 9.077, 1.472], [1.677, 3.985, 8.064], [9.338, 1.036, 2.487], [9.447, 2.313, 6.586], [3.451, 8.877, 9.636], [10.335, 9.425, 3.103], [8.879, 8.204, 6.68], [9.207, 2.203, 0.327], [1.997, 1.866, 6.569], [6.724, 1.637, 0.447], [1.269, 0.697, 3.272], [6.475, 1.286, 2.911], [2.616, 0.666, 8.931], [2.145, 6.888, 6.256], [9.966, 7.546, 8.973], [8.525, 4.705, 4.847], [8.702, 5.761, 2.257], [6.234, 6.062, 3.385], [4.109, 7.535, 3.589], [6.093, 0.895, 6.008], [10.03, 5.751, 10.578], [7.502, 9.77, 1.944], [8.303, 10.531, 7.057], [0.99, 0.947, 0.341], [5.025, 9.738, 2.76], [5.902, 9.701, 10.609], [3.748, 6.746, 0.769], [8.569, 10.08, 9.823], [0.695, 9.324, 10.153], [4.935, 4.225, 1.314], [9.39, 8.105, 0.899], [2.163, 2.911, 2.47], [7.905, 3.48, 2.297], [10.646, 6.293, 4.266], [3.772, 0.933, 4.217], [3.77, 3.45, 4.698], [5.624, 8.64, 7.775], [7.554, 5.762, 7.219], [3.575, 9.809, 6.444], [8.485, 10.721, 4.671], [4.768, 6.424, 5.964]]}}, "structure_relaxed_by_dft": {"cubic_cell_side_angstrom": 10.863, "positions_angstrom": {"Al": [[9.322, 0.663, 6.028], [2.747, 7.197, 2.166], [4.97, 9.566, 9.112], [8.79, 10.296, 3.027], [6.448, 2.931, 10.1], [7.887, 1.847, 1.796], [3.327, 7.05, 9.945], [5.964, 1.64, 7.615], [7.5, 4.739, 3.455], [5.322, 10.13, 6.562], [7.891, 9.214, 5.581], [0.612, 10.13, 4.137]], "Hf": [[2.239, 10.361, 10.644], [5.872, 6.662, 7.763], [3.162, 2.619, 8.444], [4.573, 5.295, 4.26], [0.853, 7.001, 7.695], [0.797, 4.474, 9.989], [6.285, 8.075, 3.188], [3.429, 8.101, 5.447], [7.682, 8.62, 10.834], [9.245, 1.764, 9.136], [5.444, 2.026, 4.492], [2.184, 2.266, 4.523], [9.632, 9.474, 8.248], [9.775, 7.385, 2.805], [0.015, 3.634, 6.851], [8.796, 5.695, 8.805], [5.663, 5.792, 0.257], [0.909, 4.974, 3.015], [5.74, 0.069, 1.289], [3.606, 2.795, 0.94], [0.191, 1.901, 1.726], [0.244, 7.541, 10.855], [1.434, 0.019, 7.318], [8.966, 4.355, 0.812], [9.012, 6.341, 5.631], [3.162, 10.382, 2.818]], "N": [[4.734, 6.083, 9.282], [0.135, 3.946, 1.31], [3.751, 0.67, 1.125], [8.179, 7.917, 4.118], [10.016, 3.645, 8.965], [7.306, 4.568, 10.331], [10.308, 5.61, 7.118], [1.613, 6.444, 9.567], [0.87, 6.82, 1.877], [10.613, 0.52, 8.268]], "O": [[2.808, 5.535, 3.172], [2.347, 3.278, 10.382], [6.073, 9.114, 5.266], [6.114, 3.868, 4.31], [4.702, 2.69, 9.909], [0.71, 8.974, 7.347], [7.253, 2.161, 8.676], [5.245, 0.157, 8.196], [7.348, 7.179, 9.436], [0.122, 0.089, 5.578], [2.087, 9.181, 4.245], [0.717, 3.677, 4.773], [4.719, 2.807, 7.257], [6.442, 7.437, 1.202], [2.447, 9.046, 1.461], [1.672, 3.986, 8.051], [9.314, 1.025, 2.501], [9.408, 2.303, 6.582], [3.44, 8.858, 9.617], [10.312, 9.398, 3.099], [8.824, 8.168, 6.698], [9.185, 2.2, 0.348], [1.977, 1.885, 6.553], [6.702, 1.649, 0.458], [1.27, 0.682, 3.247], [6.453, 1.285, 2.915], [2.618, 0.668, 8.91], [2.187, 6.891, 6.254], [9.972, 7.527, 8.949], [8.527, 4.687, 4.828], [8.68, 5.747, 2.257], [6.208, 6.035, 3.324], [4.107, 7.519, 3.576], [6.089, 0.898, 5.994], [10.012, 5.741, 10.551], [7.494, 9.757, 1.929], [8.286, 10.507, 7.064], [0.97, 0.944, 0.315], [5.018, 9.713, 2.753], [5.898, 9.692, 10.573], [3.74, 6.737, 0.777], [8.576, 10.108, 9.823], [0.681, 9.315, 10.1], [4.924, 4.209, 1.336], [9.367, 8.071, 0.891], [2.138, 2.915, 2.463], [7.893, 3.471, 2.303], [10.638, 6.302, 4.279], [3.763, 0.918, 4.21], [3.759, 3.432, 4.666], [5.576, 8.627, 7.745], [7.548, 5.716, 7.196], [3.541, 9.834, 6.438], [8.458, 10.687, 4.679], [4.804, 6.427, 5.953]]}}, "run_times": ["melt and quench on the learned potential PET-MAD-S 1.6 (with VASP's single points, to correct its pressure), 6 runs (98 to 103 atoms): 7,847 to 13,121 s each on 4 vCPUs (AMD EPYC).", "r²SCAN+rVV10 relaxation in VASP, 6 runs (98 to 103 atoms): 243 to 602 s each on 16 vCPUs (AMD EPYC, Intel Xeon).", "r²SCAN response to a field in VASP, 4 runs (98 to 103 atoms): 795 to 2,200 s each on 16 vCPUs (AMD EPYC, Intel Xeon).", "r²SCAN+rVV10 force constants in VASP, 4 runs (98 to 103 atoms): 491 to 760 s each on 16 vCPUs (AMD EPYC, Intel Xeon).", "r²SCAN+rVV10 elastic constants in VASP, 6 runs (98 to 103 atoms): 1,029 to 1,811 s each on 16 vCPUs (AMD EPYC).", "HSE06 levels in VASP, 4 runs (98 to 103 atoms): 199 to 276 s each on 16 vCPUs (AMD EPYC).", "r²SCAN optical spectrum in VASP, 4 runs (98 to 103 atoms): 544 to 1,051 s each on 16 vCPUs (AMD EPYC, Intel Xeon)."]}